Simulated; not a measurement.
{"formula": "CaLaMg2", "space_group": "P4/mmm", "property": "electric field gradients and quadrupole couplings", "method": {"name": "r²SCAN", "program": "dft", "known_error": "In our tests on 74 crystals, none a known magnet or with a U, 83 quadrupole couplings lay typically 10% from the measured ones, but small ones can be far off, and in four salts with nearly degenerate d orbitals Fe's Mössbauer splittings were mostly 1.6 to 3 times too large."}, "notes": ["The gradients are for atoms at rest. Vzz is the tensor's principal value of largest size. A coupling is the size of eQVzz/h, for the isotope's tabulated quadrupole moment Q (Stone, IAEA, INDC(NDS)-0833, 2021).", "The gradients are those of the magnetic state, whose order, uneven filling of the orbitals or slight distortion can give a site a gradient or an asymmetry that the structure's symmetry forbids. Where it makes a site's atoms differ, the largest is given. An NQR line leaves out the hyperfine field of that order, which would split it."], "caution": "Some of these results are doubtful; see the notes after them.", "values": {"sites": {"Ca": {"Vzz_1e21_V_per_m2": -0.4, "asymmetry": 0.0, "isotope": "43Ca", "quadrupole_coupling_size_MHz": 0.396, "highest_NQR_line_MHz": 0.085}, "La": {"Vzz_1e21_V_per_m2": 2.65, "asymmetry": 0.0, "Vzz_axis": "along c", "isotope": "139La", "quadrupole_coupling_size_MHz": 13.2, "highest_NQR_line_MHz": 2.83}, "Mg": {"Vzz_1e21_V_per_m2": 0.11, "asymmetry": 0.0, "isotope": "25Mg", "quadrupole_coupling_size_MHz": 0.544, "highest_NQR_line_MHz": 0.163}}}, "structure": {"cell": {"a": 4.011, "c": 7.875}, "sites": [["Ca", "1a", 0, 0, 0], ["La", "1b", 0, 0, 0.5], ["Mg", "2h", 0.5, 0.5, 0.2486]], "relaxed_in": "r²SCAN", "starting_structure": "a calculated one from the Alexandria database"}, "ground_state": {"method": "r²SCAN", "program": "dft", "energy_above_hull_meV_per_atom": 28, "magnetic_order": "ferromagnetic", "kind_of_order_is_decided_in_this_method": false}, "notes_on_the_results": {"notes": ["At Ca and Mg, a coarser mesh of k-points may change the gradient by up to a quarter, or by 0.04 × 10²¹ V/m² where it is small.", "The remaining notes are on the crystal's structure and ground state.", "The crystal lies 28 meV per atom above another structure of this formula, one from the Materials Project in space group Fm-3m.", "The magnetic order is undecided, since the lowest states are too close to rank with confidence. DFT often gives a metal weak moments that the real one lacks, so this one's may not be real."]}, "run_times": {"this_property": ["r²SCAN single point with electric field gradients, 2 runs (4 atoms, spin-polarised): 27 s (3,150 k-points) and 71 s (7,938 k-points) on 16 vCPUs (AMD EPYC)."]}}